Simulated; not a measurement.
{"formula": "Au2SnTe3", "space_group": "P-3m1", "property": "Mössbauer parameters", "of": {"nucleus": "119Sn"}, "method": {"name": "r²SCAN+rVV10", "program": "dft", "known_error": "In our tests its isomer shifts missed 27 measured ones by 0.12 mm/s on average, and its splittings were typically a quarter off, and too large for tin(II)."}, "notes": ["The parameters are for atoms at rest. Velocities are for the γ ray of 23.87 keV. The splitting has the sign of eQVzz, for the excited level's tabulated quadrupole moment Q of −132 mb (Stone, IAEA, INDC(NDS)-0833, 2021).", "The isomer shift is against CaSnO₃ or SnO₂, from the density at the nucleus by a straight line that is fitted to the measured shifts of 27 sites. How well it ranks similar crystals hasn't been tested.", "Spin–orbit coupling is left out, which can move the gradients at and beside Au, Sn and Te. In our tests it moved some heavy elements' by next to nothing, and Bi's in Bi₂Se₃ by over half."], "structure": {"cell": {"a": 8.308, "c": 5.175}, "sites": [["Au", "1a", 0, 0, 0], ["Au", "3e", 0.5, 0, 0], ["Sn", "2d", "1/3", "2/3", 0.32], ["Te", "6i", 0.1727, 0.8273, 0.712]], "relaxed_in": "r²SCAN+rVV10", "starting_structure": "a calculated one from the Alexandria database"}, "values": {"sites": {"Sn": {"isomer_shift_mm_per_s": 2.78, "quadrupole_splitting_mm_per_s": 0.15, "Vzz_1e21_V_per_m2": -1.86, "asymmetry": 0, "Vzz_axis": "along c"}}}, "ground_state": {"method": "r²SCAN+rVV10", "program": "dft", "energy_above_hull_meV_per_atom": 53, "magnetic_order": "none"}, "notes_on_the_results": {"notes": ["At Sn, a coarser mesh of k-points changes the quadrupole splitting by 0.02 mm/s.", "By Löwdin's projections, Sn's valence shell holds 1.79 s and 2.36 p electrons, of which the p orbital along the axis of Vzz holds 0.80 electrons, and the two across it 0.78 each on average. These counts move charge from anions to cations, so they compare only between sites with like neighbours, and to about 0.03 electron. In our tests an imbalance of under 0.2 electron followed the gradient poorly. In a few test crystals an s electron was worth about +3.6 mm/s of shift, and a p electron −0.4."]}, "run_times": {"this_property": ["r²SCAN+rVV10 single point with electric field gradients, 2 runs (12 atoms): 19 s (288 k-points) and 20 s (768 k-points) on 16 vCPUs (Intel Xeon).", "r²SCAN+rVV10 single point (12 atoms, 288 k-points): 20 s on 16 vCPUs (Intel Xeon).", "Together these used 16 vCPU-minutes."]}}